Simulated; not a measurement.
{"formula": "Ba3Cu4Zn2", "space_group": "C2/m", "property": "relaxed structure and formation energy", "method": {"name": "r²SCAN", "program": "dft", "known_error": "On alloys and other crystals with few anions or none in our tests, it missed measured formation enthalpies by 0.05 eV per atom and volumes by 1.5% on average. Its competing phases and elements may have used any of our builds. Put on one zero, their energies agreed within 0.13 meV per atom in nine of ten, but about one magnetic run in fifty ended in another state."}, "notes": ["A learned potential took the relaxation's first steps, and DFT finished it. No distortion of lower symmetry was looked for, except any that an order of spins or orbitals brings, so the crystal may be unstable against one.", "The hull is built from a list of measured and predicted phases of these elements, in the same method. Most of those were relaxed by a learned potential and then loosely by DFT, which in a few left the potential's cell as it was.", "In our tests the cohesive energies of 22 transition metals missed by 0.4 eV per atom on average, and a compound carries its elements' errors in proportion.", "The states at the Fermi level are averaged over about 0.1 eV.", "A label such as Ba1 counts that element's sites, in the structure's order.", "The formation energy is relative to bcc Ba, fcc Cu and hcp Zn.", "Our list of phases has no other structure of this formula, so none was compared."], "structure": {"cell": {"a": 11.455, "b": 4.31, "c": 9.388, "beta": 99.72}, "sites": [["Ba", "2a", 0, 0, 0], ["Ba", "4i", 0.3888, 0, 0.6157], ["Cu", "4i", 0.1239, 0, 0.691], ["Cu", "4i", 0.2598, 0, 0.9298], ["Zn", "4i", 0.3057, 0, 0.2027]], "relaxed_in": "r²SCAN", "before_relaxation": {"source": "a calculated one from the Alexandria database", "space_group": "C2/m", "cell": {"a": 11.63, "b": 4.366, "c": 9.378, "beta": 99.71}, "sites": [["Ba", "2a", 0, 0, 0], ["Ba", "4i", 0.3859, 0, 0.6172], ["Cu", "4i", 0.1183, 0, 0.6844], ["Cu", "4i", 0.2601, 0, 0.9278], ["Zn", "4i", 0.3057, 0, 0.2059]]}}, "values": {"formation_energy_eV_per_atom": -0.082, "energy_above_hull_meV_per_atom": 35, "cohesive_energy_eV_per_atom": 2.82, "band_gap_eV": 0.0, "states_at_fermi_level_per_eV_per_atom": 0.59, "unenhanced_sommerfeld_coefficient_mJ_per_K2_per_mol_of_atoms": 1.4, "density_g_per_cm3": 5.79, "volume_Å3_per_atom": 25.38, "magnetic_order": "none", "dimensions_of_bonding": 3, "is_polar": false, "nearest_neighbours_Å": {"Cu–Zn": 2.45, "Cu–Cu": 2.5, "Ba–Cu": 3.15}, "neighbours": {"Ba1": "8 Cu (2 at 3.15, 2 at 3.44 and 4 at 3.47 Å) and 6 Zn (2 at 3.69 and 4 at 3.83 Å)", "Ba2": "6 Cu at 3.23 to 3.58 Å, 7 Ba (1 at 3.62 and 6 at 4.14 to 4.31 Å) and 4 Zn (1 at 3.63, 2 at 3.71 and 1 at 3.83 Å)", "Cu1": "2 Zn at 2.45 Å, 1 Cu at 2.50 Å and 6 Ba at 3.23 to 3.58 Å", "Cu2": "3 Cu (1 at 2.50 and 2 at 2.56 Å), 3 Zn (1 at 2.53 and 2 at 2.54 Å) and 4 Ba (1 at 3.15, 2 at 3.47 and 1 at 3.51 Å)", "Zn": "5 Cu (2 at 2.45, 1 at 2.53 and 2 at 2.54 Å) and 7 Ba at 3.63 to 3.83 Å"}, "lowest_mixture_of_other_formulas": [{"formula": "BaCu2Zn", "space_group": "R-3m", "share_of_atoms": 0.741, "formation_energy_eV_per_atom": -0.129, "structure_is_from": "Alexandria"}, {"formula": "BaCu", "space_group": "P6_3/mmc", "share_of_atoms": 0.148, "formation_energy_eV_per_atom": -0.039, "structure_is_from": "the Materials Project"}, {"formula": "Ba2Zn", "space_group": "I4/mmm", "share_of_atoms": 0.111, "formation_energy_eV_per_atom": -0.149, "structure_is_from": "the Materials Project"}], "energy_above_that_mixture_meV_per_atom": 35}, "notes_on_the_results": {"notes": ["The relaxed crystal is itself among the listed phases, one from Alexandria.", "No lower state came from starting with parallel spins."]}, "run_times": {"relaxation_and_ground_state": ["The learned potential PET-MAD, first guess at the structure, which DFT may not use (9 atoms): 12 s on 4 vCPUs (AMD EPYC).", "r²SCAN single point, 2 runs (9 atoms): 13 s (162 k-points, light settings) and 20 s (48 k-points, spin-polarised) on 4 vCPUs (AMD EPYC).", "r²SCAN single point, 3 runs (9 atoms): from 7 s (432 k-points) to 11 s (162 k-points, spin-polarised, light settings) on 16 vCPUs (AMD EPYC), summing to 27 s.", "r²SCAN relaxation, 2 runs (9 atoms): 14 s (200 k-points, 6 steps) and 21 s (432 k-points, 4 steps) on 16 vCPUs (AMD EPYC).", "r²SCAN single point with band energies (9 atoms, 200 k-points, bands at 282 k-points): 25 s on 16 vCPUs (AMD EPYC).", "Together these used 26 vCPU-minutes."]}}